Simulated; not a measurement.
{"material": "Re₃B on InP(001)", "family": "metallic compounds on III–V and II–VI semiconductors", "design": {"semiconductor": "InP", "face": "(001)", "contact": "Re3B"}, "name": "Re₃B on InP(001)", "semiconductor": "InP", "semiconductor_face": "(001)", "contact": "Re3B", "contact_structure": "relaxed from COD 1511311", "contact_space_group": "Cmcm", "spin": "none, so any magnetic order is left out", "terminating_element": null, "segregated_element": null, "method": "Periodic cells of alternating semiconductor and contact, each with two interfaces and its own orientation of the contact, which takes the strain. The learned potential PET-MAD chose each cell's endings and arrangement. Our DFT code then relaxed all but the semiconductor's middle in r²SCAN (PAW, 480 eV). A barrier joins r²SCAN's Fermi level to the bulk's HSE06 band edges through the electrostatic potential in that middle, with spin–orbit coupling in the valence edge. It and the interface energy are means of the cell's two interfaces. The interface energy is against the bulk semiconductor and the strained contact, whose strain energy is the learned potential's, at the chemical potentials given, which are in the middle of any range that is left free, and against the pure element for any added atoms. That with no reservoir has each cell at the potentials that favour it least, of those that the two crystals allow. A relaxation has settled once its forces are under 0.12 eV/Å and the next step promises under 0.03 eV, or once they are under 0.35 eV/Å and two steps have gained under 0.03 eV.", "check_against_measurements": {"summary": "This method failed its comparison with measurements on such contacts. Against 47 published barriers of cleanly laid contacts on III–V crystals, nearly all pure metals and two on an antimony-covered face, it was 0.30 eV off (root mean square), and 0.19 eV too low on average. The difference between two contacts on one crystal was 0.22 eV off, which is worse than the 0.17 eV of predicting none, though the difference between two semiconductors under one metal did beat that. These compounds, the ordered alloys and interface energies are unchecked. So these values are this method's, and aren't known to be a real contact's.", "properties": {}}, "notes": ["every interface is clean and at 0 K; the search lets the outer 3 to 4 Å of each crystal mix, which for a reactive metal can take up most or all of the contact, as that may be only 11 Å thick", "the search is short and can miss the lowest arrangement, and the barriers have no image lowering or band bending", "the k-mesh is shifted to leave out the zone's centre, so states at a band's very edge aren't sampled; a negative barrier means that the Fermi level lies in the band, and its size is rough", "VASP supplied the band edges' small steps from the k-mesh to the true extrema, and the spin–orbit shift"], "caution": "Some of these results are doubtful; see the notes after them.", "electron_barrier_eV": 0.44, "hole_barrier_eV": 0.9, "hse06_band_gap_eV": 1.34, "interface_energy_J_per_m2": 1.31, "interface_energy_with_no_reservoir_J_per_m2": 1.59, "values_are": "means over the cells", "cells_without_a_result": 0, "barrier_standard_error_eV": 0.07, "barrier_standard_error_is": "from the 0.14 eV by which such a contact's cells usually scatter", "chemical_potentials_against_the_elements_eV": {"In": -0.38, "P": -0.38, "Re": -0.15, "B": -0.45}, "cells": [{"contact_face": "(010)", "contact_strains_percent": [1.8, 1.4], "area_angstrom2": 87.1, "formula": "B25In40P47Re72", "electron_barrier_eV": 0.46, "hole_barrier_eV": 0.87, "interface_energy_J_per_m2": 1.37, "rough_electron_barriers_at_the_semiconductors_upper_and_lower_faces_from_the_field_in_its_middle_eV": [0.51, 0.41], "k_mesh": [6, 2, 1], "largest_force_eV_per_angstrom": 0.071, "relaxation_settled": true, "thickest_mixed_layer_angstrom": 0.0, "contact_atoms": 97, "contact_atoms_over_3.6_angstrom_from_the_semiconductors": 61, "structure_from_the_learned_potential": {"lattice_angstrom": [[4.174, 4.174, 0.0], [-12.523, 8.349, 0.0], [0.806, 1.813, 38.83]], "species": ["Re", "Re", "Re", "Re", "Re", "Re", "Re", "Re", "Re", "Re", "Re", "Re", "B", "B", "B", "B", "B", "B", "B", "B", "Re", "Re", "Re", "Re", "Re", "Re", "Re", "Re", "Re", "Re", "Re", "Re", "B", "P", "P", "P", "P", "P", "In", "In", "In", "In", "In", "P", "P", "P", "P", "P", "In", "In", "In", "In", "In", "P", "P", "P", "P", "P", "In", "In", "In", "In", "In", "P", "P", "P", "P", "P", "In", "In", "In", "In", "In", "P", "P", "P", "P", "P", "In", "In", "In", "In", "In", "P", "P", "P", "P", "P", "In", "In", "In", "In", "In", "P", "P", "P", "P", "P", "In", "In", "In", "In", "In", "P", "P", "P", "P", "P", "In", "In", "In", "In", "In", "P", "P", "P", "P", "P", "P", "P", "Re", "Re", "Re", "Re", "Re", "Re", "Re", "Re", "Re", "Re", "Re", "Re", "B", "B", "B", "B", "B", "B", "B", "B", "Re", "Re", "Re", "Re", "Re", "Re", "Re", "Re", "Re", "Re", "Re", "Re", "Re", "Re", "Re", "Re", "Re", "Re", "Re", "Re", "Re", "Re", "Re", "Re", "B", "B", "B", "B", "B", "B", "B", "B", "Re", "Re", "Re", "Re", "Re", "Re", "Re", "Re", "Re", "Re", "Re", "Re"], "cartesian_positions_angstrom": [[-9.854, 10.525, -16.165], [-11.91, 8.445, -16.147], [-4.636, 5.282, -16.095], [-2.513, 7.401, -16.088], [-9.216, 7.812, -15.704], [0.165, 6.773, -15.678], [-0.01, 2.776, -15.686], [-1.918, 4.707, -15.674], [-7.134, 9.905, -15.667], [2.097, 4.868, -15.675], [-7.34, 5.944, -15.655], [-5.242, 7.987, -15.603], [0.092, 4.772, -14.648], [-2.007, 2.706, -14.635], [-8.732, 11.514, -14.566], [-3.554, 6.327, -14.505], [-5.122, 10.013, -14.544], [-7.252, 7.871, -14.512], [-10.783, 9.374, -14.453], [-5.672, 4.252, -14.389], [1.766, 3.111, -13.617], [-0.302, 0.99, -13.597], [-3.53, 8.388, -13.57], [-8.77, 9.49, -13.6], [-3.624, 4.278, -13.563], [-10.874, 7.343, -13.578], [-5.61, 6.282, -13.535], [-1.52, 6.381, -13.488], [-0.91, 3.718, -13.113], [1.2, 5.775, -13.095], [-6.152, 8.899, -12.905], [-8.237, 6.827, -12.777], [-3.565, 6.313, -12.708], [-8.713, 11.526, -12.2], [0.4, 2.316, -11.707], [-4.229, 3.003, -11.646], [-4.671, 7.503, -11.559], [-8.118, 8.787, -11.451], [-5.847, 10.394, -10.49], [-2.197, 6.245, -10.484], [-1.999, 1.99, -10.452], [-6.76, 6.148, -10.474], [-10.086, 10.425, -10.107], [-2.087, 4.154, -8.978], [-2.177, 8.324, -8.915], [-10.415, 8.227, -8.842], [-6.275, 8.3, -8.845], [2.155, 4.229, -8.757], [0.066, 0.011, -7.312], [-4.227, 8.297, -7.368], [-8.306, 8.326, -7.357], [-0.035, 4.219, -7.417], [-4.205, 4.19, -7.483], [0.009, 2.136, -5.914], [-8.349, 6.227, -5.898], [-8.355, 10.422, -5.889], [-0.003, 6.3, -5.942], [-4.17, 6.214, -5.909], [-6.262, 10.436, -4.428], [-2.087, 6.262, -4.428], [-6.262, 6.262, -4.428], [2.087, 2.087, -4.428], [-2.087, 2.087, -4.428], [-10.436, 8.349, -2.952], [-6.262, 4.174, -2.952], [-6.262, 8.349, -2.952], [2.087, 4.174, -2.952], [-2.087, 4.174, -2.952], [-4.174, 8.349, -1.476], [0.0, 4.174, -1.476], [-4.174, 4.174, -1.476], [-8.349, 8.349, -1.476], [0.0, 0.0, -1.476], [-8.349, 6.262, 0.0], [0.0, 6.262, 0.0], [-4.174, 6.262, 0.0], [-8.349, 10.436, 0.0], [0.0, 2.087, 0.0], [-2.087, 6.262, 1.476], [2.087, 2.087, 1.476], [-2.087, 2.087, 1.476], [-6.262, 6.262, 1.476], [-6.262, 10.436, 1.476], [-6.262, 4.174, 2.952], [2.087, 4.174, 2.952], [-2.087, 4.174, 2.952], [-6.262, 8.349, 2.952], [-10.436, 8.349, 2.952], [0.0, 4.174, 4.428], [-8.349, 8.349, 4.428], [0.0, 0.0, 4.428], [-4.174, 4.174, 4.428], [-4.174, 8.349, 4.428], [-0.007, 6.26, 5.891], [-8.347, 10.426, 5.953], [0.127, 2.078, 5.882], [-4.295, 6.264, 5.868], [-8.365, 6.278, 5.947], [2.128, 2.078, 7.515], [-6.299, 6.276, 7.477], [-6.269, 10.459, 7.448], [-1.993, 2.025, 7.239], [-2.198, 6.299, 7.252], [-2.054, 4.158, 8.596], [-2.228, 8.286, 8.843], [2.24, 4.254, 8.884], [-6.129, 8.386, 8.972], [-10.494, 8.321, 9.043], [-4.135, 3.558, 9.905], [-0.026, 4.758, 10.01], [-8.265, 8.433, 10.371], [0.004, 0.23, 10.711], [-4.096, 8.322, 10.714], [-4.392, 5.282, 11.81], [-9.319, 10.366, 11.87], [-2.211, 5.897, 12.004], [-7.529, 6.497, 12.064], [-0.023, 3.299, 12.096], [-6.463, 9.82, 12.59], [-3.347, 2.419, 12.606], [-3.876, 7.212, 13.257], [3.47, 4.006, 13.369], [1.375, 1.906, 13.367], [-6.04, 5.156, 13.41], [-3.278, 4.522, 13.853], [-6.564, 7.772, 13.968], [-1.31, 2.526, 13.956], [-8.487, 9.749, 14.012], [-10.648, 7.62, 14.012], [-1.22, 6.604, 14.003], [0.789, 4.606, 13.984], [-4.483, 9.861, 14.01], [-8.612, 7.727, 14.86], [-1.267, 4.564, 14.846], [-4.837, 6.092, 14.935], [-3.346, 2.496, 14.901], [2.412, 2.941, 14.986], [-6.467, 9.766, 14.982], [0.363, 0.839, 15.024], [-2.762, 8.118, 15.018], [-4.769, 8.04, 16.035], [2.544, 4.921, 16.039], [-6.837, 5.99, 16.073], [0.447, 2.835, 16.066], [-4.919, 4.11, 16.103], [-10.166, 9.293, 16.116], [-8.087, 11.367, 16.086], [-2.881, 6.134, 16.122], [-0.163, 5.558, 16.507], [-9.536, 6.597, 16.552], [-2.24, 3.457, 16.515], [-7.461, 8.65, 16.564], [0.36, 0.86, 18.039], [-4.858, 6.069, 18.043], [2.438, 2.942, 18.035], [-2.76, 8.155, 18.03], [1.844, 5.632, 18.517], [-7.543, 6.656, 18.554], [-0.249, 3.546, 18.519], [-5.449, 8.753, 18.545], [-4.244, 3.371, 18.543], [-9.472, 8.6, 18.561], [-2.16, 5.461, 18.552], [-7.383, 10.676, 18.534], [-2.236, 3.448, 19.56], [-7.452, 8.665, 19.555], [-0.145, 5.535, 19.555], [-9.552, 6.585, 19.55], [3.499, 3.976, 19.683], [-5.913, 5.035, 19.691], [1.417, 1.88, 19.685], [-3.825, 7.13, 19.687], [-0.6, 1.82, 20.67], [-5.822, 7.035, 20.718], [1.48, 3.903, 20.662], [-3.73, 9.116, 20.743], [-11.199, 8.23, 20.711], [-3.906, 5.117, 20.697], [-9.103, 10.322, 20.691], [-1.82, 7.208, 20.692], [-3.296, 2.416, 21.197], [-8.501, 7.622, 21.199], [-1.205, 4.514, 21.204], [-6.415, 9.718, 21.2]]}, "structure_relaxed_in_r2scan": {"lattice_angstrom": [[4.174, 4.174, 0.0], [-12.523, 8.349, 0.0], [0.761, 1.86, 38.806]], "species": ["Re", "Re", "Re", "Re", "Re", "Re", "Re", "Re", "Re", "Re", "Re", "Re", "B", "B", "B", "B", "B", "B", "B", "B", "Re", "Re", "Re", "Re", "Re", "Re", "Re", "Re", "Re", "Re", "Re", "Re", "B", "P", "P", "P", "P", "P", "In", "In", "In", "In", "In", "P", "P", "P", "P", "P", "In", "In", "In", "In", "In", "P", "P", "P", "P", "P", "In", "In", "In", "In", "In", "P", "P", "P", "P", "P", "In", "In", "In", "In", "In", "P", "P", "P", "P", "P", "In", "In", "In", "In", "In", "P", "P", "P", "P", "P", "In", "In", "In", "In", "In", "P", "P", "P", "P", "P", "In", "In", "In", "In", "In", "P", "P", "P", "P", "P", "In", "In", "In", "In", "In", "P", "P", "P", "P", "P", "P", "P", "Re", "Re", "Re", "Re", "Re", "Re", "Re", "Re", "Re", "Re", "Re", "Re", "B", "B", "B", "B", "B", "B", "B", "B", "Re", "Re", "Re", "Re", "Re", "Re", "Re", "Re", "Re", "Re", "Re", "Re", "Re", "Re", "Re", "Re", "Re", "Re", "Re", "Re", "Re", "Re", "Re", "Re", "B", "B", "B", "B", "B", "B", "B", "B", "Re", "Re", "Re", "Re", "Re", "Re", "Re", "Re", "Re", "Re", "Re", "Re"], "cartesian_positions_angstrom": [[-9.85, 10.506, -16.171], [-11.899, 8.449, -16.146], [-4.616, 5.282, -16.102], [-2.506, 7.388, -16.099], [-9.184, 7.798, -15.682], [0.159, 6.774, -15.629], [0.026, 2.764, -15.628], [-1.892, 4.681, -15.683], [-7.1, 9.879, -15.652], [2.094, 4.839, -15.659], [-7.324, 5.937, -15.662], [-5.23, 7.992, -15.615], [0.104, 4.77, -14.598], [-1.99, 2.669, -14.601], [-8.752, 11.533, -14.582], [-3.511, 6.287, -14.507], [-5.111, 9.993, -14.531], [-7.218, 7.878, -14.527], [-10.798, 9.388, -14.449], [-5.661, 4.25, -14.406], [1.773, 3.102, -13.558], [-0.321, 1.0, -13.571], [-3.538, 8.369, -13.58], [-8.776, 9.512, -13.596], [-3.614, 4.264, -13.54], [-10.903, 7.345, -13.593], [-5.59, 6.298, -13.547], [-1.503, 6.371, -13.465], [-0.905, 3.69, -13.075], [1.199, 5.791, -13.036], [-6.174, 8.899, -12.88], [-8.22, 6.828, -12.8], [-3.552, 6.313, -12.676], [-8.684, 11.539, -12.164], [0.4, 2.303, -11.686], [-4.256, 3.047, -11.623], [-4.6, 7.541, -11.528], [-8.14, 8.788, -11.443], [-5.898, 10.421, -10.518], [-2.204, 6.243, -10.464], [-2.016, 2.02, -10.43], [-6.747, 6.162, -10.484], [-10.103, 10.426, -10.068], [-2.092, 4.167, -8.966], [-2.172, 8.338, -8.915], [-10.412, 8.222, -8.843], [-6.268, 8.321, -8.87], [2.149, 4.241, -8.768], [0.06, 0.006, -7.312], [-4.226, 8.303, -7.373], [-8.296, 8.329, -7.358], [-0.032, 4.223, -7.404], [-4.208, 4.2, -7.47], [0.008, 2.131, -5.912], [-8.349, 6.232, -5.897], [-8.357, 10.423, -5.885], [-0.005, 6.304, -5.934], [-4.17, 6.225, -5.904], [-6.262, 10.436, -4.428], [-2.087, 6.262, -4.428], [-6.262, 6.262, -4.428], [2.087, 2.087, -4.428], [-2.087, 2.087, -4.428], [-10.436, 8.349, -2.952], [-6.262, 4.174, -2.952], [-6.262, 8.349, -2.952], [2.087, 4.174, -2.952], [-2.087, 4.174, -2.952], [-4.174, 8.349, -1.476], [0.0, 4.174, -1.476], [-4.174, 4.174, -1.476], [-8.349, 8.349, -1.476], [0.0, 0.0, -1.476], [-8.349, 6.262, 0.0], [0.0, 6.262, 0.0], [-4.174, 6.262, 0.0], [-8.349, 10.436, 0.0], [0.0, 2.087, 0.0], [-2.087, 6.262, 1.476], [2.087, 2.087, 1.476], [-2.087, 2.087, 1.476], [-6.262, 6.262, 1.476], [-6.262, 10.436, 1.476], [-6.262, 4.174, 2.952], [2.087, 4.174, 2.952], [-2.087, 4.174, 2.952], [-6.262, 8.349, 2.952], [-10.436, 8.349, 2.952], [0.0, 4.174, 4.428], [-8.349, 8.349, 4.428], [0.0, 0.0, 4.428], [-4.174, 4.174, 4.428], [-4.174, 8.349, 4.428], [-0.005, 6.257, 5.892], [-8.337, 10.424, 5.94], [0.136, 2.08, 5.88], [-4.282, 6.263, 5.865], [-8.358, 6.279, 5.942], [2.151, 2.082, 7.507], [-6.289, 6.265, 7.468], [-6.262, 10.442, 7.442], [-1.984, 2.003, 7.244], [-2.195, 6.281, 7.27], [-2.089, 4.133, 8.608], [-2.223, 8.285, 8.859], [2.287, 4.237, 8.901], [-6.121, 8.372, 8.968], [-10.484, 8.322, 9.036], [-4.15, 3.418, 9.896], [-0.01, 4.694, 9.919], [-8.266, 8.423, 10.318], [0.088, 0.331, 10.746], [-4.103, 8.264, 10.699], [-4.387, 5.235, 11.785], [-9.279, 10.386, 11.861], [-2.202, 5.876, 12.049], [-7.509, 6.531, 12.091], [-0.018, 3.33, 12.082], [-6.452, 9.859, 12.562], [-3.326, 2.426, 12.615], [-3.884, 7.2, 13.245], [3.466, 4.005, 13.322], [1.393, 1.93, 13.322], [-6.019, 5.174, 13.389], [-3.294, 4.535, 13.903], [-6.573, 7.805, 13.962], [-1.299, 2.55, 13.951], [-8.494, 9.753, 14.023], [-10.671, 7.618, 14.033], [-1.216, 6.622, 14.028], [0.778, 4.594, 13.981], [-4.465, 9.866, 14.024], [-8.628, 7.74, 14.879], [-1.247, 4.568, 14.888], [-4.927, 6.17, 14.946], [-3.34, 2.483, 14.936], [2.346, 3.001, 14.971], [-6.468, 9.776, 15.026], [0.3, 0.926, 14.986], [-2.819, 8.182, 14.989], [-4.803, 8.086, 16.089], [2.509, 4.979, 16.091], [-6.897, 6.027, 16.109], [0.398, 2.914, 16.117], [-4.991, 4.18, 16.109], [-10.236, 9.371, 16.101], [-8.147, 11.437, 16.049], [-2.919, 6.195, 16.093], [-0.213, 5.61, 16.566], [-9.573, 6.653, 16.588], [-2.286, 3.521, 16.549], [-7.534, 8.703, 16.596], [0.291, 0.918, 18.057], [-4.9, 6.135, 18.064], [2.391, 3.01, 18.059], [-2.819, 8.211, 18.052], [1.784, 5.694, 18.531], [-7.593, 6.722, 18.554], [-0.296, 3.606, 18.542], [-5.506, 8.803, 18.544], [-4.301, 3.437, 18.534], [-9.535, 8.666, 18.537], [-2.211, 5.519, 18.526], [-7.438, 10.732, 18.506], [-2.301, 3.525, 19.554], [-7.524, 8.742, 19.533], [-0.219, 5.611, 19.555], [-9.615, 6.657, 19.512], [3.469, 4.015, 19.721], [-5.932, 5.06, 19.706], [1.384, 1.921, 19.702], [-3.857, 7.164, 19.724], [-0.634, 1.867, 20.677], [-5.86, 7.065, 20.715], [1.442, 3.94, 20.678], [-3.756, 9.16, 20.736], [-11.231, 8.275, 20.733], [-3.934, 5.151, 20.723], [-9.136, 10.347, 20.705], [-1.843, 7.229, 20.713], [-3.32, 2.448, 21.202], [-8.538, 7.666, 21.182], [-1.228, 4.535, 21.214], [-6.44, 9.753, 21.178]]}}, {"contact_face": "(001)", "contact_strains_percent": [1.8, -5.2], "area_angstrom2": 52.3, "formula": "B16In24P29Re48", "electron_barrier_eV": 0.53, "hole_barrier_eV": 0.81, "interface_energy_J_per_m2": 1.2, "k_mesh": [6, 4, 1], "largest_force_eV_per_angstrom": 0.095, "relaxation_settled": true, "thickest_mixed_layer_angstrom": 0.0, "contact_atoms": 64, "contact_atoms_over_3.6_angstrom_from_the_semiconductors": 40, "structure_from_the_learned_potential": {"lattice_angstrom": [[4.174, 4.174, 0.0], [-8.349, 4.174, 0.0], [-0.083, -1.987, 40.309]], "species": ["Re", "Re", "Re", "Re", "Re", "B", "Re", "Re", "Re", "B", "B", "B", "Re", "Re", "Re", "Re", "P", "P", "P", "P", "In", "In", "In", "P", "P", "P", "In", "In", "In", "P", "P", "P", "In", "In", "In", "P", "P", "P", "In", "In", "In", "P", "P", "P", "In", "In", "In", "P", "P", "P", "In", "In", "In", "P", "P", "P", "In", "In", "In", "P", "P", "P", "In", "In", "In", "P", "P", "P", "P", "Re", "Re", "Re", "Re", "B", "B", "B", "Re", "Re", "Re", "B", "Re", "Re", "Re", "Re", "Re", "Re", "Re", "Re", "Re", "B", "B", "B", "B", "Re", "Re", "Re", "Re", "Re", "Re", "Re", "Re", "Re", "Re", "Re", "Re", "Re", "Re", "Re", "Re", "B", "B", "B", "B", "Re", "Re", "Re", "Re"], "cartesian_positions_angstrom": [[1.247, 2.781, -15.943], [-0.846, 0.686, -15.926], [-5.002, 2.768, -15.94], [-2.924, 4.842, -15.932], [-6.796, 4.568, -14.681], [-2.521, 6.534, -14.606], [-0.541, 4.56, -14.609], [-4.726, 6.642, -14.616], [-2.625, 2.466, -14.571], [-4.579, 4.423, -14.538], [-0.404, 2.339, -14.497], [1.687, 4.419, -14.49], [-2.897, 4.865, -13.154], [-0.734, 0.592, -13.161], [-5.044, 2.754, -13.133], [1.32, 2.696, -13.117], [-6.79, 4.516, -12.386], [-0.53, 4.565, -12.294], [-2.842, 2.657, -12.23], [-4.704, 6.688, -12.254], [-2.166, 6.232, -10.578], [1.467, 2.194, -10.236], [-1.468, 1.996, -10.183], [-2.03, 4.216, -8.909], [-6.327, 4.135, -8.96], [2.09, 4.166, -8.745], [-4.187, 4.163, -7.503], [4.215, 4.112, -7.334], [-0.03, 4.241, -7.319], [-4.172, 6.195, -5.909], [0.004, 2.083, -5.917], [-4.177, 2.154, -5.898], [-2.087, 2.087, -4.428], [-2.087, 6.262, -4.428], [-6.262, 6.262, -4.428], [-2.087, 4.174, -2.952], [-6.262, 4.174, -2.952], [2.087, 4.174, -2.952], [4.174, 4.174, -1.476], [0.0, 4.174, -1.476], [-4.174, 4.174, -1.476], [0.0, 2.087, 0.0], [-4.174, 2.087, 0.0], [-4.174, 6.262, 0.0], [-2.087, 6.262, 1.476], [2.087, 2.087, 1.476], [-2.087, 2.087, 1.476], [-6.262, 4.174, 2.952], [2.087, 4.174, 2.952], [-2.087, 4.174, 2.952], [0.0, 4.174, 4.428], [-4.174, 4.174, 4.428], [0.0, 0.0, 4.428], [-4.241, 2.09, 5.91], [-4.106, 6.258, 5.899], [-0.001, 2.089, 5.916], [2.154, 2.054, 7.32], [-2.149, 2.13, 7.33], [-2.099, 6.262, 7.506], [2.084, 4.178, 8.736], [-6.231, 4.236, 8.925], [-2.118, 4.114, 8.953], [-0.112, 0.631, 10.204], [0.116, 3.577, 10.237], [-4.192, 4.115, 10.571], [0.436, 5.746, 12.251], [-3.59, 7.6, 12.237], [-5.862, 5.736, 12.296], [-1.738, 3.658, 12.382], [0.622, 3.411, 13.102], [-3.497, 5.395, 13.126], [-1.48, 1.359, 13.141], [-5.56, 3.37, 13.151], [2.335, 3.79, 14.476], [0.255, 1.696, 14.487], [-1.825, 5.861, 14.535], [-3.788, 7.822, 14.574], [0.395, 5.716, 14.61], [-5.868, 5.732, 14.609], [-3.889, 3.746, 14.603], [-1.68, 3.645, 14.675], [-3.484, 5.44, 15.934], [-1.39, 1.246, 15.922], [-5.583, 3.346, 15.927], [0.706, 3.34, 15.938], [-3.115, 2.957, 16.96], [-7.286, 5.042, 16.935], [-1.006, 5.062, 16.966], [-5.18, 7.144, 16.937], [-0.593, 0.454, 18.334], [-4.775, 2.55, 18.357], [1.495, 2.539, 18.312], [-2.686, 4.632, 18.329], [-4.887, 4.745, 18.27], [-0.709, 2.652, 18.276], [-2.798, 6.831, 18.273], [1.383, 4.739, 18.28], [-3.046, 2.915, 19.706], [-7.226, 5.005, 19.694], [-0.967, 4.994, 19.707], [-5.146, 7.088, 19.697], [-1.349, 1.218, 20.612], [-5.534, 3.305, 20.598], [0.73, 3.3, 20.614], [-3.444, 5.397, 20.601], [-3.699, 7.734, 22.027], [0.481, 5.645, 22.031], [-5.786, 5.651, 22.027], [-1.606, 3.553, 22.038], [-3.799, 3.664, 21.943], [0.363, 1.586, 21.99], [-1.718, 5.754, 21.967], [2.453, 3.673, 21.964], [-1.307, 1.152, 23.368], [-5.462, 3.259, 23.334], [0.797, 3.26, 23.366], [-3.391, 5.324, 23.341]]}, "structure_relaxed_in_r2scan": {"lattice_angstrom": [[4.174, 4.174, 0.0], [-8.349, 4.174, 0.0], [-0.108, -2.021, 40.384]], "species": ["Re", "Re", "Re", "Re", "Re", "B", "Re", "Re", "Re", "B", "B", "B", "Re", "Re", "Re", "Re", "P", "P", "P", "P", "In", "In", "In", "P", "P", "P", "In", "In", "In", "P", "P", "P", "In", "In", "In", "P", "P", "P", "In", "In", "In", "P", "P", "P", "In", "In", "In", "P", "P", "P", "In", "In", "In", "P", "P", "P", "In", "In", "In", "P", "P", "P", "In", "In", "In", "P", "P", "P", "P", "Re", "Re", "Re", "Re", "B", "B", "B", "Re", "Re", "Re", "B", "Re", "Re", "Re", "Re", "Re", "Re", "Re", "Re", "Re", "B", "B", "B", "B", "Re", "Re", "Re", "Re", "Re", "Re", "Re", "Re", "Re", "Re", "Re", "Re", "Re", "Re", "Re", "Re", "B", "B", "B", "B", "Re", "Re", "Re", "Re"], "cartesian_positions_angstrom": [[1.339, 2.791, -15.92], [-0.764, 0.698, -15.932], [-4.904, 2.752, -15.925], [-2.808, 4.841, -15.928], [-6.677, 4.554, -14.739], [-2.424, 6.535, -14.63], [-0.419, 4.536, -14.61], [-4.605, 6.621, -14.69], [-2.502, 2.431, -14.562], [-4.487, 4.43, -14.599], [-0.287, 2.333, -14.494], [1.798, 4.396, -14.487], [-2.821, 4.852, -13.195], [-0.552, 0.523, -13.224], [-4.947, 2.771, -13.162], [1.532, 2.595, -13.134], [-6.634, 4.497, -12.401], [-0.539, 4.658, -12.24], [-2.799, 2.702, -12.215], [-4.594, 6.655, -12.285], [-2.188, 6.246, -10.532], [1.323, 2.199, -10.249], [-1.52, 2.022, -10.097], [-2.122, 4.232, -8.884], [-6.349, 4.167, -8.973], [2.013, 4.151, -8.754], [-4.251, 4.181, -7.461], [4.164, 4.111, -7.364], [-0.081, 4.242, -7.321], [-4.184, 6.217, -5.899], [-0.013, 2.08, -5.92], [-4.187, 2.151, -5.892], [-2.087, 2.087, -4.428], [-2.087, 6.262, -4.428], [-6.262, 6.262, -4.428], [-2.087, 4.174, -2.952], [-6.262, 4.174, -2.952], [2.087, 4.174, -2.952], [4.174, 4.174, -1.476], [0.0, 4.174, -1.476], [-4.174, 4.174, -1.476], [0.0, 2.087, 0.0], [-4.174, 2.087, 0.0], [-4.174, 6.262, 0.0], [-2.087, 6.262, 1.476], [2.087, 2.087, 1.476], [-2.087, 2.087, 1.476], [-6.262, 4.174, 2.952], [2.087, 4.174, 2.952], [-2.087, 4.174, 2.952], [0.0, 4.174, 4.428], [-4.174, 4.174, 4.428], [0.0, 0.0, 4.428], [-4.224, 2.077, 5.897], [-4.112, 6.25, 5.889], [-0.009, 2.074, 5.916], [2.152, 2.013, 7.317], [-2.154, 2.076, 7.356], [-2.084, 6.188, 7.458], [2.06, 4.104, 8.75], [-6.208, 4.145, 8.874], [-2.103, 4.086, 8.962], [-0.068, 0.572, 10.092], [0.103, 3.413, 10.233], [-4.195, 4.084, 10.52], [0.388, 5.831, 12.271], [-3.562, 7.621, 12.194], [-5.785, 5.71, 12.224], [-1.771, 3.785, 12.386], [0.495, 3.6, 13.122], [-3.496, 5.472, 13.141], [-1.569, 1.517, 13.211], [-5.593, 3.426, 13.179], [2.3, 3.867, 14.468], [0.242, 1.779, 14.482], [-1.845, 5.93, 14.582], [-3.838, 7.913, 14.54], [0.347, 5.814, 14.673], [-5.904, 5.824, 14.594], [-3.912, 3.824, 14.615], [-1.72, 3.741, 14.724], [-3.523, 5.518, 15.913], [-1.4, 1.309, 15.914], [-5.608, 3.432, 15.911], [0.691, 3.405, 15.904], [-3.114, 3.01, 17.003], [-7.276, 5.092, 16.934], [-1.018, 5.106, 17.025], [-5.184, 7.185, 16.946], [-0.543, 0.445, 18.371], [-4.754, 2.574, 18.414], [1.546, 2.531, 18.366], [-2.678, 4.662, 18.395], [-4.885, 4.779, 18.266], [-0.681, 2.665, 18.274], [-2.79, 6.872, 18.26], [1.405, 4.759, 18.274], [-3.003, 2.919, 19.718], [-7.194, 5.006, 19.727], [-0.932, 4.997, 19.717], [-5.102, 7.093, 19.724], [-1.344, 1.242, 20.64], [-5.516, 3.343, 20.648], [0.753, 3.332, 20.627], [-3.438, 5.424, 20.642], [-3.677, 7.756, 22.092], [0.524, 5.646, 22.1], [-5.763, 5.672, 22.089], [-1.558, 3.56, 22.098], [-3.764, 3.677, 21.957], [0.356, 1.635, 21.992], [-1.689, 5.766, 21.957], [2.446, 3.719, 21.994], [-1.258, 1.154, 23.428], [-5.418, 3.242, 23.337], [0.831, 3.247, 23.415], [-3.337, 5.319, 23.354]]}}, {"contact_face": "(021)", "contact_strains_percent": [2.4, 1.8], "area_angstrom2": 104.6, "formula": "B26In48P57Re87", "electron_barrier_eV": 0.34, "hole_barrier_eV": 1.0, "interface_energy_J_per_m2": 1.6, "rough_electron_barriers_at_the_semiconductors_upper_and_lower_faces_from_the_field_in_its_middle_eV": [0.26, 0.41], "k_mesh": [4, 2, 1], "largest_force_eV_per_angstrom": 0.107, "relaxation_settled": true, "thickest_mixed_layer_angstrom": 0.0, "contact_atoms": 113, "contact_atoms_over_3.6_angstrom_from_the_semiconductors": 74, "structure_from_the_learned_potential": {"lattice_angstrom": [[4.174, 4.174, 0.0], [-12.523, 12.523, 0.0], [-0.383, 0.348, 38.971]], "species": ["B", "B", "B", "B", "Re", "Re", "Re", "Re", "Re", "Re", "Re", "Re", "Re", "Re", "Re", "Re", "Re", "B", "B", "Re", "Re", "B", "Re", "B", "Re", "Re", "Re", "Re", "Re", "Re", "Re", "P", "P", "P", "P", "P", "P", "P", "In", "In", "In", "In", "In", "In", "P", "P", "P", "P", "P", "P", "In", "In", "In", "In", "In", "In", "P", "P", "P", "P", "P", "P", "In", "In", "In", "In", "In", "In", "P", "P", "P", "P", "P", "P", "In", "In", "In", "In", "In", "In", "P", "P", "P", "P", "P", "P", "In", "In", "In", "In", "In", "In", "P", "P", "P", "P", "P", "P", "In", "In", "In", "In", "In", "In", "P", "P", "P", "P", "P", "P", "In", "In", "In", "In", "In", "In", "P", "P", "P", "P", "P", "P", "In", "In", "In", "In", "In", "In", "P", "P", "P", "P", "P", "P", "P", "P", "Re", "Re", "Re", "Re", "Re", "B", "Re", "Re", "Re", "B", "Re", "Re", "Re", "Re", "Re", "Re", "Re", "Re", "B", "B", "B", "B", "Re", "Re", "Re", "Re", "Re", "Re", "Re", "Re", "Re", "Re", "Re", "Re", "Re", "Re", "Re", "Re", "B", "B", "B", "B", "Re", "Re", "Re", "Re", "Re", "Re", "Re", "Re", "B", "B", "B", "B", "Re", "Re", "Re", "Re", "Re", "Re", "Re", "Re", "Re", "Re", "Re", "Re", "Re", "Re", "Re", "Re", "B", "B", "B", "B", "Re", "Re", "Re", "Re", "Re", "Re", "Re", "Re"], "cartesian_positions_angstrom": [[-4.832, 10.916, -15.894], [-6.913, 8.833, -15.864], [2.431, 5.747, -15.897], [0.363, 3.624, -15.86], [-2.595, 10.766, -15.593], [2.604, 3.47, -15.557], [0.53, 1.382, -15.537], [-4.65, 8.723, -15.563], [0.473, 7.641, -15.535], [-1.596, 5.603, -15.535], [-6.799, 12.906, -15.464], [-8.911, 10.777, -15.458], [0.858, 5.197, -14.423], [-4.332, 12.45, -14.399], [-1.191, 3.132, -14.398], [-6.354, 10.395, -14.324], [-1.088, 9.284, -14.018], [-8.291, 12.235, -14.016], [-2.957, 4.77, -14.006], [-3.207, 7.214, -13.91], [-8.431, 14.542, -13.867], [-0.918, 7.023, -13.914], [-10.562, 12.399, -13.809], [-6.174, 14.336, -13.828], [-5.888, 7.988, -13.398], [3.409, 4.752, -13.332], [1.38, 2.646, -13.218], [-3.606, 10.004, -13.2], [-6.501, 12.524, -12.711], [-1.29, 5.294, -12.729], [-8.515, 10.392, -12.642], [-3.631, 5.415, -12.268], [1.104, 4.788, -12.136], [-8.821, 12.824, -12.08], [-0.705, 2.841, -12.095], [-7.848, 15.89, -11.971], [-4.261, 12.104, -12.03], [-4.128, 8.106, -11.847], [-6.244, 6.218, -10.805], [-10.408, 14.567, -10.571], [-6.803, 10.484, -10.429], [-10.229, 10.445, -10.359], [-1.735, 6.269, -10.244], [2.076, 6.205, -10.055], [-6.298, 8.314, -9.066], [-2.037, 8.444, -8.96], [-6.3, 12.513, -8.873], [-10.411, 12.56, -8.849], [2.146, 4.016, -8.789], [-2.14, 4.199, -8.705], [-4.15, 12.483, -7.448], [-8.345, 12.53, -7.349], [-0.074, 8.41, -7.294], [-4.221, 8.39, -7.544], [4.242, 4.137, -7.349], [0.024, 4.135, -7.327], [-8.348, 10.402, -5.929], [-8.341, 14.598, -5.868], [-4.18, 6.358, -5.922], [-4.172, 10.411, -5.949], [0.004, 2.05, -5.881], [-0.007, 6.263, -5.904], [-6.262, 6.262, -4.428], [-6.262, 10.436, -4.428], [2.087, 6.262, -4.428], [-2.087, 6.262, -4.428], [-6.262, 14.611, -4.428], [-10.436, 14.611, -4.428], [-6.262, 8.349, -2.952], [-6.262, 12.524, -2.952], [-2.087, 4.174, -2.952], [-2.087, 8.349, -2.952], [-10.436, 12.524, -2.952], [2.087, 4.174, -2.952], [0.0, 8.349, -1.476], [-4.174, 8.349, -1.476], [4.174, 4.174, -1.476], [0.0, 4.174, -1.476], [-4.174, 12.524, -1.476], [-8.349, 12.524, -1.476], [-4.174, 6.262, 0.0], [-4.174, 10.436, 0.0], [0.0, 2.087, 0.0], [0.0, 6.262, 0.0], [-8.349, 10.436, 0.0], [-8.349, 14.611, 0.0], [2.087, 6.262, 1.476], [-2.087, 6.262, 1.476], [-6.262, 14.611, 1.476], [-10.436, 14.611, 1.476], [-2.087, 10.436, 1.476], [-6.262, 10.436, 1.476], [-2.087, 4.174, 2.952], [-2.087, 8.349, 2.952], [-10.436, 12.524, 2.952], [2.087, 4.174, 2.952], [-6.262, 8.349, 2.952], [-6.262, 12.524, 2.952], [4.174, 4.174, 4.428], [0.0, 4.174, 4.428], [-4.174, 12.524, 4.428], [-8.349, 12.524, 4.428], [0.0, 8.349, 4.428], [-4.174, 8.349, 4.428], [-0.032, 2.066, 5.91], [0.042, 6.275, 5.874], [-8.39, 10.443, 5.93], [-8.29, 14.603, 5.93], [-4.152, 6.265, 5.904], [-4.205, 10.436, 5.927], [-6.25, 14.619, 7.51], [-10.424, 14.49, 7.309], [-2.083, 10.367, 7.338], [-6.312, 10.554, 7.394], [2.068, 6.323, 7.433], [-2.027, 6.269, 7.33], [1.849, 4.081, 8.69], [-6.371, 8.368, 8.722], [-1.871, 8.296, 8.836], [-1.953, 4.282, 8.931], [-10.333, 12.543, 9.004], [-6.36, 12.54, 9.061], [-4.176, 8.268, 9.956], [3.978, 4.346, 9.994], [-4.149, 12.586, 10.378], [-3.864, 3.922, 10.604], [0.045, 4.002, 10.646], [-8.325, 12.894, 10.899], [2.151, 6.141, 11.321], [-4.455, 10.294, 11.844], [-4.636, 6.657, 12.031], [-2.544, 8.585, 12.074], [3.025, 3.128, 12.224], [0.909, 0.985, 12.287], [-8.39, 10.448, 12.445], [-0.382, 6.358, 12.978], [1.305, 4.718, 13.101], [-0.746, 2.72, 13.174], [-4.005, 12.198, 13.206], [-0.499, 8.738, 13.213], [-6.179, 9.899, 13.331], [-2.472, 4.389, 13.368], [-8.068, 14.116, 13.42], [-10.08, 11.99, 13.422], [-2.69, 6.66, 13.433], [-5.87, 13.897, 13.509], [-3.488, 9.541, 14.048], [-5.579, 7.436, 14.081], [3.925, 4.228, 14.145], [1.828, 2.176, 14.162], [1.143, 6.998, 14.827], [-6.222, 12.251, 14.87], [-0.956, 4.92, 14.862], [-8.294, 10.227, 14.928], [-3.74, 7.705, 15.352], [-1.762, 9.896, 15.447], [-11.063, 12.966, 15.536], [-8.959, 15.036, 15.535], [-8.807, 12.799, 15.584], [-6.726, 14.885, 15.611], [-1.463, 7.625, 15.631], [-3.649, 5.422, 15.635], [-3.577, 11.71, 15.781], [1.656, 4.418, 15.798], [-5.65, 9.608, 15.807], [-0.45, 2.317, 15.812], [-3.179, 9.202, 16.998], [-5.232, 7.138, 16.995], [-8.378, 16.53, 17.078], [-10.461, 14.446, 17.074], [-7.325, 11.296, 17.224], [-5.252, 13.363, 17.201], [-0.006, 6.08, 17.183], [-2.107, 3.971, 17.182], [-5.074, 11.128, 17.354], [-7.177, 9.042, 17.363], [2.256, 5.884, 17.36], [0.171, 3.804, 17.343], [-0.554, 8.708, 17.985], [-2.642, 6.616, 17.97], [-9.966, 11.833, 18.006], [-7.878, 13.924, 18.007], [-5.397, 9.362, 18.69], [-3.298, 11.44, 18.676], [1.931, 4.128, 18.71], [-0.155, 2.041, 18.712], [-0.86, 6.919, 19.3], [-2.944, 4.832, 19.293], [-6.098, 14.233, 19.321], [-8.187, 12.147, 19.327], [1.394, 6.751, 19.472], [-0.697, 4.662, 19.457], [-8.014, 9.891, 19.504], [-5.93, 11.977, 19.512], [-2.778, 8.84, 19.659], [-4.864, 6.758, 19.662], [-7.991, 16.129, 19.724], [-10.081, 14.036, 19.72], [-0.283, 8.437, 20.837], [-2.382, 6.351, 20.826], [-9.677, 11.552, 20.888], [-7.598, 13.645, 20.885], [-4.401, 10.472, 21.025], [-6.487, 8.381, 21.04], [2.89, 5.247, 21.058], [0.799, 3.16, 21.054], [-2.14, 10.295, 21.249], [-4.232, 8.216, 21.256], [-11.549, 13.42, 21.318], [-9.454, 15.494, 21.319], [-1.851, 3.741, 21.772], [0.22, 5.803, 21.76], [-7.061, 11.026, 21.858], [-4.971, 13.109, 21.82], [-2.456, 8.527, 22.594], [-4.552, 6.455, 22.614], [-7.685, 15.823, 22.673], [-9.789, 13.724, 22.643]]}, "structure_relaxed_in_r2scan": {"lattice_angstrom": [[4.174, 4.174, 0.0], [-12.523, 12.523, 0.0], [-0.342, 0.304, 38.938]], "species": ["B", "B", "B", "B", "Re", "Re", "Re", "Re", "Re", "Re", "Re", "Re", "Re", "Re", "Re", "Re", "Re", "B", "B", "Re", "Re", "B", "Re", "B", "Re", "Re", "Re", "Re", "Re", "Re", "Re", "P", "P", "P", "P", "P", "P", "P", "In", "In", "In", "In", "In", "In", "P", "P", "P", "P", "P", "P", "In", "In", "In", "In", "In", "In", "P", "P", "P", "P", "P", "P", "In", "In", "In", "In", "In", "In", "P", "P", "P", "P", "P", "P", "In", "In", "In", "In", "In", "In", "P", "P", "P", "P", "P", "P", "In", "In", "In", "In", "In", "In", "P", "P", "P", "P", "P", "P", "In", "In", "In", "In", "In", "In", "P", "P", "P", "P", "P", "P", "In", "In", "In", "In", "In", "In", "P", "P", "P", "P", "P", "P", "In", "In", "In", "In", "In", "In", "P", "P", "P", "P", "P", "P", "P", "P", "Re", "Re", "Re", "Re", "Re", "B", "Re", "Re", "Re", "B", "Re", "Re", "Re", "Re", "Re", "Re", "Re", "Re", "B", "B", "B", "B", "Re", "Re", "Re", "Re", "Re", "Re", "Re", "Re", "Re", "Re", "Re", "Re", "Re", "Re", "Re", "Re", "B", "B", "B", "B", "Re", "Re", "Re", "Re", "Re", "Re", "Re", "Re", "B", "B", "B", "B", "Re", "Re", "Re", "Re", "Re", "Re", "Re", "Re", "Re", "Re", "Re", "Re", "Re", "Re", "Re", "Re", "B", "B", "B", "B", "Re", "Re", "Re", "Re", "Re", "Re", "Re", "Re"], "cartesian_positions_angstrom": [[-4.836, 10.916, -15.89], [-6.936, 8.845, -15.853], [2.427, 5.752, -15.872], [0.357, 3.636, -15.884], [-2.58, 10.785, -15.582], [2.592, 3.466, -15.526], [0.56, 1.393, -15.493], [-4.656, 8.71, -15.562], [0.474, 7.624, -15.552], [-1.594, 5.602, -15.526], [-6.778, 12.903, -15.452], [-8.904, 10.74, -15.451], [0.841, 5.172, -14.418], [-4.332, 12.42, -14.369], [-1.146, 3.131, -14.395], [-6.321, 10.376, -14.306], [-1.125, 9.25, -14.013], [-8.306, 12.224, -14.024], [-2.967, 4.699, -13.992], [-3.197, 7.266, -13.918], [-8.406, 14.579, -13.91], [-0.887, 7.014, -13.88], [-10.58, 12.362, -13.813], [-6.162, 14.325, -13.813], [-5.888, 7.982, -13.375], [3.415, 4.751, -13.34], [1.398, 2.663, -13.18], [-3.631, 9.976, -13.229], [-6.549, 12.538, -12.717], [-1.328, 5.286, -12.738], [-8.477, 10.284, -12.598], [-3.645, 5.444, -12.303], [1.108, 4.817, -12.117], [-8.849, 12.778, -12.104], [-0.686, 2.867, -12.066], [-7.896, 15.871, -11.955], [-4.376, 11.991, -11.989], [-4.078, 8.092, -11.815], [-6.262, 6.293, -10.83], [-10.387, 14.572, -10.529], [-6.758, 10.503, -10.436], [-10.159, 10.446, -10.336], [-1.761, 6.308, -10.253], [2.174, 6.174, -10.0], [-6.279, 8.326, -9.063], [-2.023, 8.498, -8.983], [-6.316, 12.522, -8.851], [-10.413, 12.565, -8.854], [2.137, 4.012, -8.742], [-2.147, 4.213, -8.729], [-4.14, 12.492, -7.458], [-8.354, 12.545, -7.341], [-0.075, 8.429, -7.311], [-4.198, 8.396, -7.543], [4.25, 4.136, -7.332], [-0.006, 4.156, -7.317], [-8.35, 10.406, -5.926], [-8.342, 14.602, -5.853], [-4.174, 6.366, -5.916], [-4.172, 10.422, -5.944], [0.002, 2.064, -5.879], [-0.011, 6.285, -5.9], [-6.262, 6.262, -4.428], [-6.262, 10.436, -4.428], [2.087, 6.262, -4.428], [-2.087, 6.262, -4.428], [-6.262, 14.611, -4.428], [-10.436, 14.611, -4.428], [-6.262, 8.349, -2.952], [-6.262, 12.524, -2.952], [-2.087, 4.174, -2.952], [-2.087, 8.349, -2.952], [-10.436, 12.524, -2.952], [2.087, 4.174, -2.952], [0.0, 8.349, -1.476], [-4.174, 8.349, -1.476], [4.174, 4.174, -1.476], [0.0, 4.174, -1.476], [-4.174, 12.524, -1.476], [-8.349, 12.524, -1.476], [-4.174, 6.262, 0.0], [-4.174, 10.436, 0.0], [0.0, 2.087, 0.0], [0.0, 6.262, 0.0], [-8.349, 10.436, 0.0], [-8.349, 14.611, 0.0], [2.087, 6.262, 1.476], [-2.087, 6.262, 1.476], [-6.262, 14.611, 1.476], [-10.436, 14.611, 1.476], [-2.087, 10.436, 1.476], [-6.262, 10.436, 1.476], [-2.087, 4.174, 2.952], [-2.087, 8.349, 2.952], [-10.436, 12.524, 2.952], [2.087, 4.174, 2.952], [-6.262, 8.349, 2.952], [-6.262, 12.524, 2.952], [4.174, 4.174, 4.428], [0.0, 4.174, 4.428], [-4.174, 12.524, 4.428], [-8.349, 12.524, 4.428], [0.0, 8.349, 4.428], [-4.174, 8.349, 4.428], [-0.034, 2.066, 5.902], [0.059, 6.274, 5.855], [-8.396, 10.45, 5.939], [-8.292, 14.608, 5.935], [-4.142, 6.269, 5.892], [-4.208, 10.442, 5.928], [-6.253, 14.654, 7.534], [-10.433, 14.496, 7.313], [-2.074, 10.391, 7.33], [-6.313, 10.582, 7.405], [2.069, 6.317, 7.428], [-2.008, 6.282, 7.3], [1.834, 4.085, 8.688], [-6.34, 8.387, 8.734], [-1.826, 8.304, 8.803], [-1.962, 4.301, 8.898], [-10.354, 12.579, 9.043], [-6.358, 12.57, 9.092], [-4.114, 8.236, 9.883], [3.946, 4.397, 10.008], [-4.119, 12.571, 10.366], [-3.842, 3.982, 10.608], [0.011, 4.082, 10.629], [-8.312, 12.914, 10.964], [2.152, 6.181, 11.354], [-4.481, 10.33, 11.798], [-4.668, 6.669, 11.996], [-2.571, 8.581, 12.026], [3.0, 3.159, 12.256], [0.868, 0.997, 12.342], [-8.437, 10.454, 12.453], [-0.48, 6.369, 12.987], [1.27, 4.738, 13.132], [-0.759, 2.77, 13.238], [-4.076, 12.222, 13.202], [-0.544, 8.776, 13.23], [-6.204, 9.96, 13.294], [-2.527, 4.417, 13.411], [-8.092, 14.158, 13.49], [-10.119, 11.991, 13.495], [-2.768, 6.731, 13.449], [-5.909, 13.855, 13.467], [-3.539, 9.562, 13.993], [-5.611, 7.454, 14.044], [3.902, 4.246, 14.208], [1.818, 2.163, 14.226], [1.107, 6.99, 14.819], [-6.225, 12.237, 14.9], [-0.972, 4.94, 14.874], [-8.288, 10.219, 14.934], [-3.789, 7.743, 15.345], [-1.754, 9.885, 15.372], [-11.057, 12.945, 15.599], [-8.953, 15.02, 15.614], [-8.778, 12.766, 15.592], [-6.698, 14.846, 15.654], [-1.454, 7.609, 15.669], [-3.642, 5.418, 15.651], [-3.566, 11.693, 15.74], [1.645, 4.427, 15.847], [-5.652, 9.582, 15.755], [-0.477, 2.317, 15.852], [-3.18, 9.225, 16.948], [-5.254, 7.124, 16.96], [-8.374, 16.525, 17.1], [-10.479, 14.439, 17.089], [-7.314, 11.249, 17.226], [-5.221, 13.316, 17.214], [-0.01, 6.087, 17.185], [-2.132, 3.97, 17.176], [-5.073, 11.098, 17.331], [-7.172, 9.027, 17.336], [2.231, 5.901, 17.412], [0.149, 3.812, 17.379], [-0.571, 8.713, 17.986], [-2.678, 6.636, 17.961], [-9.966, 11.835, 18.018], [-7.887, 13.918, 18.024], [-5.389, 9.332, 18.664], [-3.29, 11.422, 18.66], [1.949, 4.109, 18.728], [-0.142, 2.018, 18.735], [-0.852, 6.894, 19.274], [-2.926, 4.81, 19.263], [-6.075, 14.202, 19.31], [-8.16, 12.11, 19.324], [1.408, 6.732, 19.49], [-0.687, 4.643, 19.469], [-7.984, 9.856, 19.516], [-5.91, 11.938, 19.517], [-2.79, 8.827, 19.639], [-4.869, 6.747, 19.638], [-7.977, 16.106, 19.739], [-10.075, 14.014, 19.735], [-0.297, 8.441, 20.802], [-2.384, 6.336, 20.807], [-9.662, 11.531, 20.866], [-7.59, 13.626, 20.876], [-4.39, 10.445, 21.008], [-6.475, 8.354, 21.016], [2.902, 5.227, 21.055], [0.811, 3.154, 21.028], [-2.138, 10.279, 21.242], [-4.225, 8.183, 21.25], [-11.548, 13.425, 21.325], [-9.455, 15.479, 21.332], [-1.864, 3.734, 21.76], [0.214, 5.812, 21.744], [-7.056, 11.006, 21.839], [-4.966, 13.09, 21.809], [-2.42, 8.465, 22.568], [-4.508, 6.382, 22.593], [-7.632, 15.772, 22.648], [-9.722, 13.653, 22.64]]}}, {"contact_face": "(021)", "contact_strains_percent": [-3.5, -4.0], "area_angstrom2": 69.7, "formula": "B24In32P37Re72", "electron_barrier_eV": 0.43, "hole_barrier_eV": 0.91, "interface_energy_J_per_m2": 1.06, "rough_electron_barriers_at_the_semiconductors_upper_and_lower_faces_from_the_field_in_its_middle_eV": [0.33, 0.53], "k_mesh": [4, 4, 1], "largest_force_eV_per_angstrom": 0.115, "relaxation_settled": true, "thickest_mixed_layer_angstrom": 0.7, "contact_atoms": 96, "contact_atoms_over_3.6_angstrom_from_the_semiconductors": 66, "structure_from_the_learned_potential": {"lattice_angstrom": [[-8.349, 0.0, 0.0], [-4.174, -8.349, 0.0], [-2.986, 0.95, 41.188]], "species": ["Re", "Re", "Re", "Re", "Re", "Re", "B", "B", "B", "Re", "Re", "Re", "Re", "Re", "Re", "Re", "Re", "B", "B", "Re", "Re", "Re", "Re", "P", "B", "P", "P", "P", "In", "In", "In", "In", "P", "P", "P", "P", "In", "In", "In", "In", "P", "P", "P", "P", "In", "In", "In", "In", "P", "P", "P", "P", "In", "In", "In", "In", "P", "P", "P", "P", "In", "In", "In", "In", "P", "P", "P", "P", "In", "In", "In", "In", "P", "P", "P", "P", "In", "In", "In", "In", "P", "P", "P", "P", "In", "In", "In", "In", "P", "P", "P", "P", "P", "Re", "Re", "Re", "Re", "Re", "Re", "B", "B", "B", "Re", "Re", "Re", "Re", "Re", "Re", "B", "B", "B", "Re", "Re", "Re", "Re", "Re", "Re", "Re", "Re", "Re", "Re", "Re", "Re", "B", "B", "B", "Re", "Re", "Re", "Re", "Re", "Re", "B", "B", "B", "Re", "Re", "Re", "Re", "Re", "Re", "Re", "Re", "Re", "Re", "Re", "Re", "B", "B", "B", "Re", "Re", "Re", "Re", "Re", "Re", "B", "B", "B", "Re", "Re", "Re", "Re", "Re", "Re"], "cartesian_positions_angstrom": [[-4.172, -6.619, -15.47], [-6.981, -6.61, -15.449], [-9.709, -6.61, -15.449], [-2.763, -2.617, -15.463], [-5.58, -2.617, -15.462], [-8.346, -2.61, -15.408], [-5.568, -4.929, -15.392], [-2.774, -4.93, -15.394], [-8.344, -4.873, -15.366], [-4.17, -0.474, -14.763], [-6.973, -0.472, -14.65], [-1.37, -0.471, -14.649], [-4.171, -4.263, -13.782], [-6.968, -4.303, -13.735], [-9.723, -4.305, -13.738], [-5.572, -6.534, -13.101], [-11.124, -6.534, -13.101], [-9.751, -8.241, -13.084], [-6.94, -8.244, -13.08], [-8.344, -6.604, -12.989], [-2.826, -2.104, -12.923], [-5.515, -2.105, -12.924], [-8.348, -2.228, -12.688], [-4.17, -8.303, -12.557], [-4.173, -5.365, -11.859], [-8.35, -4.459, -11.763], [-4.173, -0.384, -11.668], [-4.171, -3.498, -11.492], [-10.542, -6.234, -10.422], [-6.155, -6.237, -10.425], [-1.7, -2.098, -10.335], [-6.653, -2.101, -10.336], [-6.218, -8.321, -8.884], [-10.479, -8.323, -8.886], [-10.38, -4.194, -8.843], [-6.32, -4.198, -8.846], [0.0, 0.041, -7.346], [-4.176, -0.022, -7.453], [-8.35, -4.229, -7.32], [-4.177, -4.149, -7.43], [-4.174, -6.216, -5.899], [-8.348, -6.327, -5.894], [-8.348, -2.087, -5.908], [-4.174, -2.081, -5.928], [-6.262, -2.087, -4.428], [-2.087, -2.087, -4.428], [-6.262, -6.262, -4.428], [-10.436, -6.262, -4.428], [-10.436, -8.349, -2.952], [-6.262, -8.349, -2.952], [-6.262, -4.174, -2.952], [-2.087, -4.174, -2.952], [-4.174, -4.174, -1.476], [-8.349, -4.174, -1.476], [0.0, 0.0, -1.476], [-4.174, 0.0, -1.476], [-4.174, -2.087, 0.0], [-8.349, -2.087, 0.0], [-4.174, -6.262, 0.0], [-8.349, -6.262, 0.0], [-10.436, -6.262, 1.476], [-6.262, -6.262, 1.476], [-6.262, -2.087, 1.476], [-2.087, -2.087, 1.476], [-2.087, -4.174, 2.952], [-6.262, -4.174, 2.952], [-10.436, -8.349, 2.952], [-6.262, -8.349, 2.952], [-4.174, 0.0, 4.428], [0.0, 0.0, 4.428], [-4.174, -4.174, 4.428], [-8.349, -4.174, 4.428], [-8.351, -6.252, 5.904], [-4.159, -6.262, 5.921], [-4.168, -2.093, 5.912], [-8.357, -2.091, 5.912], [-2.087, -2.116, 7.4], [-6.265, -2.09, 7.37], [-10.418, -6.212, 7.404], [-6.264, -6.248, 7.37], [-2.235, 0.002, 8.837], [-10.425, -8.333, 8.849], [-6.189, -4.172, 8.857], [-10.415, -4.166, 8.961], [-4.259, -8.307, 10.164], [-8.249, -4.18, 10.445], [-4.183, -3.952, 10.503], [-4.269, -0.2, 10.539], [-6.977, -1.936, 11.842], [-1.775, -1.98, 11.867], [-7.174, -6.357, 12.009], [-9.943, -6.342, 12.012], [-4.36, -6.33, 12.028], [-8.555, -0.383, 13.016], [-2.99, -0.273, 13.126], [-5.766, -0.261, 13.135], [-7.169, -4.101, 13.182], [-9.961, -4.121, 13.241], [-4.378, -4.196, 13.252], [-5.752, -2.507, 13.326], [-8.567, -2.499, 13.338], [-3.01, -2.504, 13.337], [-5.773, -6.447, 13.967], [-11.337, -6.449, 13.981], [-8.551, -6.405, 13.988], [-4.382, -1.896, 14.871], [-7.173, -1.898, 14.975], [-1.59, -1.898, 14.988], [-4.384, -5.818, 15.654], [-7.153, -5.826, 15.657], [-9.95, -5.825, 15.66], [-4.382, -8.1, 15.669], [-7.165, -8.098, 15.69], [-9.944, -8.101, 15.69], [-8.55, -4.135, 15.605], [-2.985, -4.132, 15.637], [-5.778, -4.13, 15.64], [-8.553, -6.303, 17.342], [-11.342, -6.301, 17.342], [-5.768, -6.302, 17.344], [-2.99, -1.918, 17.359], [-5.773, -1.917, 17.358], [-8.555, -1.922, 17.373], [-4.38, -0.225, 17.435], [-7.172, -0.22, 17.418], [-1.591, -0.222, 17.419], [-9.947, -4.133, 18.134], [-4.382, -4.124, 18.13], [-7.161, -4.132, 18.134], [-7.161, -7.971, 19.099], [-9.949, -7.97, 19.097], [-4.379, -7.973, 19.103], [-8.553, -3.525, 19.791], [-2.988, -3.525, 19.79], [-5.77, -3.526, 19.792], [-1.596, -1.832, 19.881], [-4.381, -1.831, 19.879], [-7.16, -1.832, 19.887], [-8.552, -5.793, 19.906], [-2.988, -5.791, 19.907], [-5.769, -5.79, 19.909], [-9.944, -3.984, 21.524], [-4.377, -3.983, 21.524], [-7.161, -3.981, 21.524], [-8.551, -7.959, 21.537], [-11.335, -7.959, 21.541], [-5.77, -7.96, 21.539], [-9.944, -6.268, 21.626], [-4.376, -6.269, 21.627], [-7.16, -6.266, 21.628], [-2.986, -1.811, 22.318], [-5.765, -1.812, 22.332], [-8.555, -1.812, 22.333], [-8.552, -5.653, 23.269], [-2.986, -5.656, 23.276], [-5.768, -5.652, 23.27], [-1.612, -1.218, 24.01], [-4.356, -1.218, 24.01], [-7.159, -1.204, 23.998], [-7.159, -7.868, 24.061], [-9.927, -7.865, 24.069], [-4.392, -7.865, 24.071], [-9.946, -3.478, 24.088], [-4.368, -3.478, 24.089], [-7.158, -3.476, 24.094]]}, "structure_relaxed_in_r2scan": {"lattice_angstrom": [[-8.349, 0.0, 0.0], [-4.174, -8.349, 0.0], [-2.964, 0.969, 41.231]], "species": ["Re", "Re", "Re", "Re", "Re", "Re", "B", "B", "B", "Re", "Re", "Re", "Re", "Re", "Re", "Re", "Re", "B", "B", "Re", "Re", "Re", "Re", "P", "B", "P", "P", "P", "In", "In", "In", "In", "P", "P", "P", "P", "In", "In", "In", "In", "P", "P", "P", "P", "In", "In", "In", "In", "P", "P", "P", "P", "In", "In", "In", "In", "P", "P", "P", "P", "In", "In", "In", "In", "P", "P", "P", "P", "In", "In", "In", "In", "P", "P", "P", "P", "In", "In", "In", "In", "P", "P", "P", "P", "In", "In", "In", "In", "P", "P", "P", "P", "P", "Re", "Re", "Re", "Re", "Re", "Re", "B", "B", "B", "Re", "Re", "Re", "Re", "Re", "Re", "B", "B", "B", "Re", "Re", "Re", "Re", "Re", "Re", "Re", "Re", "Re", "Re", "Re", "Re", "B", "B", "B", "Re", "Re", "Re", "Re", "Re", "Re", "B", "B", "B", "Re", "Re", "Re", "Re", "Re", "Re", "Re", "Re", "Re", "Re", "Re", "Re", "B", "B", "B", "Re", "Re", "Re", "Re", "Re", "Re", "B", "B", "B", "Re", "Re", "Re", "Re", "Re", "Re"], "cartesian_positions_angstrom": [[-4.176, -6.628, -15.484], [-6.968, -6.624, -15.486], [-9.714, -6.626, -15.483], [-2.75, -2.655, -15.485], [-5.577, -2.65, -15.477], [-8.339, -2.644, -15.422], [-5.578, -4.927, -15.428], [-2.762, -4.937, -15.424], [-8.344, -4.902, -15.396], [-4.165, -0.506, -14.753], [-6.976, -0.488, -14.661], [-1.357, -0.498, -14.655], [-4.166, -4.268, -13.814], [-6.98, -4.341, -13.735], [-9.705, -4.348, -13.732], [-5.565, -6.553, -13.113], [-11.121, -6.544, -13.111], [-9.765, -8.269, -13.066], [-6.924, -8.268, -13.064], [-8.342, -6.644, -13.028], [-2.818, -2.122, -12.958], [-5.527, -2.125, -12.956], [-8.346, -2.247, -12.77], [-4.165, -8.317, -12.568], [-4.177, -5.39, -11.884], [-8.346, -4.465, -11.739], [-4.174, -0.405, -11.66], [-4.17, -3.514, -11.517], [-10.517, -6.238, -10.434], [-6.174, -6.23, -10.435], [-1.721, -2.085, -10.36], [-6.626, -2.085, -10.356], [-6.23, -8.325, -8.895], [-10.472, -8.326, -8.888], [-10.383, -4.184, -8.854], [-6.309, -4.18, -8.852], [-0.004, 0.046, -7.354], [-4.174, -0.019, -7.442], [-8.347, -4.225, -7.331], [-4.171, -4.137, -7.426], [-4.174, -6.214, -5.902], [-8.349, -6.315, -5.892], [-8.349, -2.083, -5.91], [-4.174, -2.075, -5.917], [-6.262, -2.087, -4.428], [-2.087, -2.087, -4.428], [-6.262, -6.262, -4.428], [-10.436, -6.262, -4.428], [-10.436, -8.349, -2.952], [-6.262, -8.349, -2.952], [-6.262, -4.174, -2.952], [-2.087, -4.174, -2.952], [-4.174, -4.174, -1.476], [-8.349, -4.174, -1.476], [0.0, 0.0, -1.476], [-4.174, 0.0, -1.476], [-4.174, -2.087, 0.0], [-8.349, -2.087, 0.0], [-4.174, -6.262, 0.0], [-8.349, -6.262, 0.0], [-10.436, -6.262, 1.476], [-6.262, -6.262, 1.476], [-6.262, -2.087, 1.476], [-2.087, -2.087, 1.476], [-2.087, -4.174, 2.952], [-6.262, -4.174, 2.952], [-10.436, -8.349, 2.952], [-6.262, -8.349, 2.952], [-4.174, 0.0, 4.428], [0.0, 0.0, 4.428], [-4.174, -4.174, 4.428], [-8.349, -4.174, 4.428], [-8.37, -6.253, 5.9], [-4.188, -6.265, 5.92], [-4.195, -2.093, 5.905], [-8.376, -2.09, 5.908], [-2.113, -2.119, 7.389], [-6.289, -2.11, 7.376], [-10.444, -6.23, 7.399], [-6.292, -6.237, 7.381], [-2.246, -0.004, 8.839], [-10.424, -8.354, 8.854], [-6.268, -4.171, 8.895], [-10.47, -4.174, 8.934], [-4.264, -8.342, 10.17], [-8.351, -4.184, 10.455], [-4.217, -3.954, 10.498], [-4.262, -0.21, 10.536], [-6.946, -1.931, 11.821], [-1.727, -1.94, 11.816], [-7.167, -6.392, 11.997], [-9.868, -6.391, 11.997], [-4.32, -6.33, 11.98], [-8.514, -0.358, 13.064], [-2.938, -0.247, 13.14], [-5.733, -0.243, 13.14], [-7.115, -4.094, 13.195], [-9.914, -4.098, 13.2], [-4.335, -4.19, 13.283], [-5.686, -2.482, 13.278], [-8.519, -2.484, 13.291], [-2.993, -2.479, 13.282], [-5.725, -6.42, 13.944], [-11.297, -6.426, 13.957], [-8.514, -6.382, 13.976], [-4.341, -1.896, 14.89], [-7.123, -1.893, 14.935], [-1.562, -1.895, 14.94], [-4.339, -5.83, 15.657], [-7.111, -5.819, 15.665], [-9.913, -5.818, 15.67], [-4.347, -8.085, 15.674], [-7.131, -8.092, 15.677], [-9.907, -8.095, 15.678], [-8.513, -4.126, 15.568], [-2.951, -4.135, 15.644], [-5.73, -4.139, 15.645], [-8.514, -6.26, 17.366], [-11.301, -6.263, 17.374], [-5.73, -6.263, 17.374], [-2.958, -1.867, 17.365], [-5.737, -1.864, 17.362], [-8.521, -1.873, 17.351], [-4.35, -0.172, 17.428], [-7.138, -0.175, 17.424], [-1.565, -0.176, 17.421], [-9.916, -4.085, 18.114], [-4.348, -4.084, 18.12], [-7.125, -4.084, 18.118], [-7.128, -7.978, 19.115], [-9.912, -7.977, 19.116], [-4.347, -7.979, 19.118], [-8.518, -3.542, 19.821], [-2.951, -3.541, 19.817], [-5.739, -3.543, 19.82], [-1.559, -1.845, 19.878], [-4.346, -1.842, 19.884], [-7.127, -1.844, 19.883], [-8.524, -5.796, 19.87], [-2.959, -5.796, 19.877], [-5.744, -5.796, 19.875], [-9.909, -3.977, 21.568], [-4.344, -3.977, 21.567], [-7.126, -3.973, 21.574], [-8.524, -7.938, 21.566], [-11.307, -7.939, 21.564], [-5.741, -7.937, 21.565], [-9.912, -6.24, 21.609], [-4.352, -6.241, 21.614], [-7.133, -6.237, 21.612], [-2.958, -1.798, 22.325], [-5.737, -1.801, 22.343], [-8.524, -1.802, 22.342], [-8.524, -5.684, 23.31], [-2.957, -5.692, 23.309], [-5.738, -5.683, 23.306], [-1.58, -1.244, 24.022], [-4.323, -1.243, 24.022], [-7.128, -1.227, 24.023], [-7.129, -7.897, 24.092], [-9.901, -7.889, 24.082], [-4.357, -7.889, 24.077], [-9.929, -3.505, 24.078], [-4.344, -3.506, 24.075], [-7.139, -3.494, 24.082]]}}], "notes_on_the_results": {"notes": ["in cells 1, 2, 3 and 4 the two interfaces together are rich in the semiconductor's anions, as the search could choose among a face's endings and add atoms; a real contact with fewer to draw on could have another barrier", "the search could add or remove atoms at the chemical potentials given, as if from a reservoir, and the interface energy includes what that gained; had the two crystals been their only source, with pure elements left over, the same cells would give 1.59 J/m², or less if those elements reacted in turn"]}, "run_times": ["structure search with the learned potential PET-MAD, 4 runs (117 to 218 atoms): 767 to 1,452 s each on 16 vCPUs (AMD EPYC).", "r²SCAN relaxation in our DFT code, 3 runs (117 to 184 atoms): 207 to 641 s each on 16 vCPUs (AMD EPYC).", "r²SCAN single point in our DFT code (184 atoms): 422 s on 60 vCPUs (AMD EPYC).", "r²SCAN single point in our DFT code, 2 runs (117 to 165 atoms): 195 to 319 s each on 16 vCPUs (AMD EPYC).", "r²SCAN relaxation in our DFT code (218 atoms): 175 s on 60 vCPUs (AMD EPYC).", "r²SCAN single point in our DFT code (218 atoms): 128 s on 60 vCPUs (AMD EPYC)."]}